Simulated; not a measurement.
{"compound": "Ti(C9H13)(C5H5)Cl2", "formula": "C14H18Cl2Ti", "g_per_mol": 305.1, "ligands_with_charges_guessed_from_their_bond_lengths": {"C9H13": "CCCCc1ccc[cH-]1, bound by 5 C in the start", "C5H5": "c1cc[cH-]c1, bound by 5 C in the start", "Cl": "[Cl-], bound by 1 Cl in the start"}, "crystal": "This packing is hypothetical. The start is the measured structure of Zr(C9H13)(C5H5)Cl2 (at 203 K, Huang et al., 2008, doi:10.1021/ma7024557; COD 1504419), with its Zr replaced by Ti. A real crystal of the compound, if there is one, may pack or join in another way, which would probably make it less volatile. As it's used here, it's in Pna2_1 and is made of molecules, with 4 C14H18Cl2Ti in a primitive cell.", "method": "Plane-wave PAW DFT in VASP 6.6.1, at 520 eV, without spin–orbit coupling. rev-vdW-DF2 relaxed the crystal, with its cell and in its starting symmetry unless a mode at Γ proved clearly unstable, and the free molecule. r²SCAN-D4, r²SCAN+rVV10 and, in all but the dearest crystals, PBE0-D4 are single points on those structures. The compound is taken to stay this crystal and to evaporate whole: melting, other crystal forms, the loss of a ligand and decomposition weren't calculated, so a value doesn't show that it can be sublimed. Each molecule is in a cube that keeps it over 9 Å from its images, with a dipole correction. The crystal's k-mesh is 3×2×1 for its energies, in a primitive cell of 6.5×10.2×20.9 Å, and repeats over at least 10.5 Å for its relaxation. PBE0's exact exchange is cut off at 7 Å in both phases. No larger or smaller molecule was tried in the vapour. Its vibrations weren't calculated, so it has no vapour pressure, and the crystal's stability is untested.", "known_errors": ["In a check against measurements, rev-vdW-DF2 met our marks for enthalpies and temperatures, but missed our mark for changes between like compounds. They're mostly halides, carbonyls, cyclopentadienyls and β-diketonates, with no amide or alkoxide. Some vibrations, single points and gases' shapes were redone after its first scores.", "On 69 measured crystals the enthalpy's mean error was 13% in rev-vdW-DF2, 13% in r²SCAN-D4, 19% in r²SCAN+rVV10 and 11% in PBE0-D4, with biases of +8%, +3%, +17% and +3%. Part of that is the measurements', as two of one compound differ by 13% on average, in the 39 that have several. In rev-vdW-DF2 the change between 92 like pairs was off by 14 kJ/mol (81% of its mean size), with the right sign in 40 of the 53 changes of 10 kJ/mol or more.", "On 29, the kelvins at which a measured pressure is reached were off by 8%, 12%, 8% and 12%, in that order of methods, and the pressures by a mean 1.0, 1.6, 1.0 and 1.7 powers of ten. For the 16 metal-organics, hypothetical packings included, log10 of the calculated pressure over the measured one averaged +1.2, +1.9, +0.1 and +2.4, and 9 M(acac)3's entropies of sublimation were 12 to 20% too high, which r²SCAN+rVV10's high enthalpies offset.", "Hypothetical packings were off by 24% in 25 enthalpies and 15% in 6 temperatures, in rev-vdW-DF2. The worst temperature, ZrBr4's, was off by -44%.", "A second DFT program, our DFT code, repeated 44 early crystals' static energies on the same structures. It differed by a mean 1.5% in r²SCAN+rVV10, but was always lower in rev-vdW-DF2: by 4 to 7% for compounds with carbon, and by up to 18% for halides.", "In small crystals, 680 eV (six tested) or finer grids (five) moved the static energies by 0.6% at most. Another 3 Å on the least vacuum and the mesh's least repeat (eleven) moved them by up to 0.3%, or 2% in SbI3. A larger cell for the vibrations moved six crystals' entropies by up to 1.6%, and their lowest optical modes by up to 7%, but in 39 whose first cell had forces of over 0.04 eV/Å it moved the entropy by up to 6%, and in 17 of those a low mode by 10 to 58%. ", "For a random 30 early molecules of over 35 atoms, a longer search of the gas's shapes, from another seed, gained at most 0.6 kJ/mol (0.3% of the static energy). "], "spin": {"net_unpaired_electrons": "0", "about": "The lowest that was found in r²SCAN, for the molecule in its starting shape. It's held in both phases, with the crystal's molecules parallel.", "others_in_kJ_per_mol_above_it": {"2": 196}}, "sublimation": [{"change": "Ti(C9H13)(C5H5)Cl2, crystal → Ti(C9H13)(C5H5)Cl2, gas", "static_energy_kJ_per_mol": {"rev-vdW-DF2": 135.0, "r²SCAN-D4": 118.0, "r²SCAN+rVV10": 137.1, "PBE0-D4": 119.3, "range": "19.1 kJ/mol, 15% of their mean size"}, "enthalpy_at_298_K_kJ_per_mol_guessed_as_2RT_less": {"rev-vdW-DF2": 130.1, "r²SCAN-D4": 113.0, "r²SCAN+rVV10": 132.1, "PBE0-D4": 114.3, "range": "19.1 kJ/mol, 16% of their mean size"}}], "parts_of_the_first_static_energy_kJ_per_mol": {"parting_the_rigid_molecules_in_rev-vdW-DF2": 140.3, "their_relaxing_in_the_gas_in_rev-vdW-DF2": -5.3, "the_D4_term_of_r²SCAN-D4": 64.4, "the_D4_term_of_PBE0-D4": 107.4}, "in_rev-vdW-DF2": {"mean_bonds_Å": {"relaxed_crystal": {"Ti–Cl": 2.364, "Ti–C": 2.394}, "gas": {"Ti–Cl": 2.331, "Ti–C": 2.406}}, "crystal": {"density_g_per_cm3": 1.462, "short_contacts_between_molecules_Å": {"Cl···H": 2.57, "H···H": 2.17, "C···H": 2.76, "Ti···Cl": 4.36}, "space_group": "Pna2_1", "hall_symbol": "P 2c -2n", "cell_Å_and_degrees": [6.528, 20.914, 10.154, 90.0, 90.0, 90.0], "fractional_sites": "Ti 0.3141 0.3879 0.8302; Cl 0.5643 0.4696 0.8435; Cl 0.5551 0.3040 0.8181; C 0.8919 0.3914 0.3418; C 0.7371 0.3365 0.3508; C 0.5315 0.3510 0.2838; C 0.5516 0.3590 0.1338; C 0.0625 0.3547 0.6744; C 0.2550 0.3426 0.6151; C 0.0425 0.4223 0.6902; C 0.3573 0.4018 0.5983; C 0.2242 0.4511 0.6431; C 0.0703 0.4250 0.9829; C 0.0382 0.3579 0.9657; C 0.2609 0.4332 0.0475; C 0.2111 0.3260 0.0177; C 0.3511 0.3722 0.0682; H 0.0330 0.3803 0.3967; H 0.8266 0.4358 0.3830; H 0.9369 0.4011 0.2392; H 0.7091 0.3249 0.4556; H 0.8039 0.2928 0.3066; H 0.4643 0.3949 0.3258; H 0.4215 0.3120 0.3043; H 0.6592 0.3981 0.1109; H 0.6186 0.3150 0.0917; H 0.9487 0.3191 0.7012; H 0.3166 0.2957 0.5920; H 0.9095 0.4467 0.7310; H 0.5121 0.4084 0.5612; H 0.2598 0.5018 0.6453; H 0.9644 0.4627 0.9544; H 0.9041 0.3359 0.9212; H 0.3300 0.4786 0.0747; H 0.2371 0.2746 0.0144"}, "gas": {"Ti(C9H13)(C5H5)Cl2": {"search": "The learned potential OrbMol-v2 relaxed 32 shaken starts, with any groups turned, and no other isomer tried. DFT relaxed the shape that it has in the crystal's start, and the potential's lowest. The second ended lower, by 2.1 kJ/mol. One ring was then turned halfway to its next atom and it was relaxed again, which gained under 0.3 kJ/mol, if anything.", "ligand_atoms_at_bonding_distance": "Ti has 10 C and 2 Cl", "dipole_D": 4.33, "structure_Å": "Ti 0.499 0.558 -0.602; Cl 1.655 0.827 1.403; Cl 1.587 -1.391 -1.280; C -3.784 -3.012 3.532; C -2.706 -2.058 3.019; C -1.604 -2.778 2.241; C -0.487 -1.846 1.735; C 1.035 1.301 -2.815; C 2.221 1.475 -2.043; C 0.054 2.182 -2.307; C 1.963 2.448 -1.059; C 0.611 2.866 -1.191; C -1.765 1.120 -0.197; C -1.744 0.113 -1.211; C -1.306 0.530 1.001; C -1.284 -1.084 -0.617; C -0.990 -0.837 0.751; H -4.566 -2.478 4.092; H -3.353 -3.775 4.200; H -4.272 -3.540 2.697; H -2.251 -1.516 3.869; H -3.168 -1.289 2.376; H -2.051 -3.312 1.383; H -1.148 -3.552 2.885; H -0.022 -1.323 2.587; H 0.306 -2.446 1.258; H 0.906 0.595 -3.631; H 3.140 0.909 -2.157; H -0.955 2.305 -2.690; H 2.652 2.771 -0.287; H 0.105 3.594 -0.562; H -2.084 2.151 -0.322; H -2.048 0.232 -2.248; H -1.162 1.042 1.949; H -1.124 -2.026 -1.133"}}}, "run_times": ["r²SCAN single point on a molecule, to choose its spin, in VASP, 2 runs (35 atoms): 71 to 166 s each on 16 vCPUs (AMD EPYC).", "rev-vdW-DF2 relaxation of a crystal and its cell in VASP (140 atoms): 2,974 s on 16 vCPUs (AMD EPYC).", "single points on a crystal, up to r²SCAN+rVV10, in VASP (140 atoms): 691 s on 16 vCPUs (AMD EPYC).", "single points on a crystal, up to PBE0, in VASP (140 atoms): 7,264 s on 16 vCPUs (AMD EPYC).", "rev-vdW-DF2 single point on a molecule in its crystal's shape, in VASP (35 atoms): 111 s on 16 vCPUs (Intel Xeon).", "a search of a molecule's shapes, with the learned potential OrbMol-v2 (35 atoms): 210 s on 8 vCPUs (AMD EPYC).", "rev-vdW-DF2 relaxation of a molecule in VASP, 3 runs (35 atoms): 1,635 to 1,998 s each on 16 vCPUs (AMD EPYC, Intel Xeon).", "single points on a molecule, up to r²SCAN+rVV10, in VASP (35 atoms): 354 s on 16 vCPUs (AMD EPYC).", "single points on a molecule, up to PBE0, in VASP (35 atoms): 336 s on 16 vCPUs (AMD EPYC)."]}